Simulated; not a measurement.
{"formula": "W2MoSe6", "space_group": "P-6m2", "property": "point defect", "of": {"defect": "interstitial H"}, "method": {"name": "DD-RSH-CAM supercell at one k-point, with the atoms held where r²SCAN+rVV10 left them after a search in PBEsol, and corrected for its size", "program": "VASP 6.6.1, with our DFT code for the band gap and the permittivities, and pydefect 0.10.1 for the correction"}, "notes": ["Charges from +1 to −1 were calculated, in a supercell of 81 atoms whose images lie 9.9 Å apart. There, at one mean-value k-point, away from Γ, VASP relaxed 13 defect structures with PBEsol, and then, with r²SCAN+rVV10, the best at each charge that the defect held. A relaxation stops, often at its first step in the second functional, once it is predicted to gain under 4 meV more in the first or 8 meV in the second, and that gain is counted. One that runs out of steps may have up to 50 meV left. The size correction (after Kumagai and Oba) uses a static permittivity of 5.6 to 14.7 by axis.", "Only its likeliest places were calculated, so a lower one may have been missed. Only the nearest neighbours are listed, so longer bonds may be left out.", "The remaining notes are on the crystal's structure and ground state.", "The gap in r²SCAN+rVV10 is typically 20 to 30% too narrow, by our tests."], "values": {"host_band_gap_eV": 1.55, "stable_charges": [1, 0], "transition_levels": [{"charges": "+1/0", "above_valence_band_eV": 1.2, "below_conduction_band_eV": 0.35}]}, "structure": {"cell": {"a": 3.301, "c": 20.302}, "sites": [["W", "2g", 0, 0, 0.3232], ["Mo", "1c", "1/3", "2/3", 0], ["Se", "2g", 0, 0, 0.0817], ["Se", "2h", "1/3", "2/3", 0.2412], ["Se", "2h", "1/3", "2/3", 0.4052]], "relaxed_in": "r²SCAN+rVV10", "starting_structure": "a calculated one from the Alexandria database"}, "ground_state": {"method": "r²SCAN+rVV10", "program": "our DFT code", "energy_above_hull_meV_per_atom": 11, "magnetic_order": "none"}, "notes_on_the_results": {"notes": ["VASP then ran DD-RSH-CAM on five of the defect's structures and on the perfect cell, with the atoms held. Those are the states that were stable in r²SCAN or might become so, and the hybrid hasn't tested any other charge. The valence-band top is the perfect cell's highest level, moved by r²SCAN's step from its k-point to the true top, and the gap of 1.5 eV is DD-RSH-CAM's by our DFT code. These values leave out spin–orbit coupling, which narrows the ground state's gap by 0.08 eV. DD-RSH-CAM's share of exact exchange falls from 100% at short range to 9% at long range, which is the inverse of the crystal's electronic permittivity, and is half way between at 0.4 Å. Where a band edge is made of d levels whose shell isn't full, DD-RSH-CAM's gap can be far too wide: by 1 to 3 eV in the monoxides from MnO to NiO (Liu et al., 2020, J. Phys.: Condens. Matter 32, 015502). In our tests it is 0.7 eV too wide in TiO₂, whose shell is empty, and in LiCoO₂, whose cobalt has no moment, it is 6.5 eV where HSE06 gives 4.2.", "As the Fermi level rises through the gap, the defect's charge goes from +1 to 0. (+1/0) lies 1.20 eV above the valence-band top and 0.35 eV below the conduction-band bottom. No negative state was found to be stable in the gap (though the crossing (0/−1) lies only 0.31 eV inside the conduction band).", "Counting from the valence-band top, the study from r²SCAN+rVV10's energies, in HSE06's gap of 1.5 eV, has (+1/0) at 1.16 eV; (0/−1) at 1.48 eV. That puts (+1/0) 0.37 eV and (0/−1) 0.05 eV below HSE06's conduction-band bottom.", "At a charge of +1, it has 3 W at 1.92 Å. At a charge of 0, with one unpaired electron and 62% of the atoms' spin on one W, it has 3 W at 1.86 to 2.16 Å.", "In r²SCAN+rVV10 the lowest state at a charge of −1 came from the proton's own structure, and lies 0.24 eV below the best from the other starting structures. From +1 to that state the H stays bonded to W, and one W–W bond lengthens from 3.32 to 3.59 Å.", "The remaining notes are on the crystal's structure and ground state.", "The crystal lies 11 meV per atom above another structure of this formula, one from our own calculations in space group Cmcm."], "on_the_method": {"known_error": "This sort of defect wasn't checked systematically, but donors' levels deeper than 0.1 eV were 0.4 eV from measured ones on average, and anion vacancies' 0.2 eV."}}, "run_times": {"this_property": ["Our DFT code, r²SCAN DFPT permittivity and Born charges with their ground state (9 atoms, 200 k-points, further k-points of its own for the field's response): 32 s on 16 vCPUs (AMD EPYC).", "Our DFT code, RPA@r²SCAN dielectric matrix at one q-point with its ground state (9 atoms, 9 k-points, 799 empty bands, 150 eV screening cutoff): 41 s on 16 vCPUs (Intel Xeon).", "Our DFT code, DD-RSH-CAM single point (9 atoms, 128 k-points): 56 s on 16 vCPUs (Intel Xeon).", "Our DFT code, DD-RSH-CAM's screened stand-in single point with band energies (9 atoms, 128 k-points, bands at 3 k-points): 97 s on 16 vCPUs (Intel Xeon).", "Our DFT code, r²SCAN single point, 2 runs (9 atoms): 13 s (98 k-points) and 17 s (242 k-points) on 4 vCPUs (AMD EPYC).", "Our DFT code, r²SCAN single point with band energies, 2 runs (9 atoms, 98 k-points): 18 s (bands at 23 k-points) and 23 s (bands at 47 k-points) on 4 vCPUs (AMD EPYC).", "Our DFT code, HSE06 single point with band energies (9 atoms, 128 k-points, bands at 3 k-points): 95 s on 16 vCPUs (Intel Xeon).", "Our DFT code, r²SCAN single point with band energies (9 atoms, 162 k-points, bands at 4 k-points): 18 s on 4 vCPUs (Intel Xeon).", "Our DFT code, r²SCAN DFPT Γ-point phonons, permittivity and Born charges with their ground state (9 atoms, 200 k-points, further k-points of its own for the field's response): 99 s on 16 vCPUs (Intel Xeon).", "pydefect, finite-size charge corrections, 21 runs: 2 to 10 s each on 4 vCPUs, summing to 71 s.", "Its runs, timed or not, include those on the perfect crystal, and the semilocal search for the defect's structures."]}}